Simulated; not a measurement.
{"formula": "PdGaAl", "space_group": "F-43m", "property": "orbital make-up of the electronic states", "method": {"name": "r²SCAN, with Löwdin's projections of the states", "program": "our DFT code", "known_error": "In our tests on 61 crystals, our DFT code and VASP agreed within 0.05 eV on a centre and 1 point on a share nine times in ten, but another choice of orbitals often changes a share by 10 to 60% of itself, and typically moves a centre by 0.1 eV, or by 0.3 for an early metal's d and 0.7 for a metal's p."}, "notes": ["Our DFT code projects the states on free atoms' orbitals, made orthogonal by Löwdin's method, and our own script averages over energy, so counts and shares are approximate.", "A shell's centre is the mean energy of the middle 80% of its filled states, over all its element's atoms, and its marks are the means around their 10% and 90% points. Its count includes its share of the bonds, so a formally empty shell has one too.", "Energies are from the Fermi level, and states are counted down to −12 eV, or −17 for Ga 4s, Ga 4p and Al 3p. A shell may have gaps between its marks, so its centre is a mean and needn't be a level. Weight in a distant band can pull a mark far out, and the centre too.", "Densities of states are of both spins, and are converged to about 5%, except beside narrow peaks and in dips. Those at the Fermi level are averaged over about 0.1 eV, so beside a steep edge they take in its tail.", "The rest of the states lies in shells that aren't named, such as most elements' outer s, or in no orbital, as between the atoms. Most metals' empty p shells aren't projected on, so their neighbours' counts and shares take in part of that weight."], "values": {"filled_shells": {"Pd 4d": {"electrons_per_atom": 9.3, "centre_eV": -4.14, "lower_mark_eV": -5.6, "upper_mark_eV": -2.7}, "Ga 4s": {"electrons_per_atom": 1.1, "centre_eV": -6.68, "lower_mark_eV": -9.0, "upper_mark_eV": -1.7}, "Ga 4p": {"electrons_per_atom": 2.1, "centre_eV": -3.36, "lower_mark_eV": -6.9, "upper_mark_eV": -0.5}, "Al 3p": {"electrons_per_atom": 1.9, "centre_eV": -3.66, "lower_mark_eV": -8.1, "upper_mark_eV": -0.5}}, "states_at_the_fermi_level_per_eV_per_atom": 0.35, "mean_states_per_eV_per_atom_in_ranges_from_the_fermi_level": {"−1.5 to 0 eV": 0.4, "−0.3 to 0 eV": 0.37, "0 to 0.3 eV": 0.35, "0 to 1.5 eV": 0.3}, "shares_at_the_fermi_level_percent": {"Ga 4p": 37, "Al 3p": 31, "Pd 4d": 15, "Ga 4s": 6, "the rest": 11}, "states_at_the_fermi_level_per_eV_per_atom_of_its_element": {"Pd 4d": 0.16, "Ga 4s": 0.062, "Ga 4p": 0.4, "Al 3p": 0.33}}, "structure": {"cell": {"a": 5.902}, "sites": [["Pd", "4a", 0, 0, 0], ["Ga", "4c", 0.25, 0.25, 0.25], ["Al", "4d", 0.75, 0.75, 0.75]], "relaxed_in": "r²SCAN", "starting_structure": "a calculated one from the Alexandria database"}, "ground_state": {"method": "r²SCAN", "program": "our DFT code", "energy_above_hull_meV_per_atom": 75, "magnetic_order": "none"}, "notes_on_the_results": {"notes": ["Within 1.5 eV of the Fermi level the density of states, per eV and atom and averaged over about 0.1 eV, is highest (0.44) at −1.10 eV. Within 1.5 eV of the Fermi level it is lowest (0.21) at the upper end of that range."]}, "run_times": {"this_property": ["Our DFT code, r²SCAN single point with density of states (3 atoms, 10×10×10 k-mesh, 19×19×19 k-mesh for the density of states): 11 s on 4 vCPUs (AMD EPYC)."]}}